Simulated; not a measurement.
{"material": "amorphous SiO₂/largely crystalline HfO₂ with an oxide layer of In, at 10.9×10¹⁴ cations/cm²", "family": "thinner and thicker dipole layers between amorphous silica and largely crystalline hafnia", "design": {"dopant": "In", "codopant": null, "share": 50, "cations": 12}, "added_cations_1e14_per_cm2": {"In": 10.88}, "method": "Learned potentials made this structure. NEP89 quenched the two films, and PET-MAD relaxed them, and then, with every mass set to 25 u, melted the middle of the stack at 5000 K, held it at 3200 K for 4.5 ps, cooled it to 1400 K in 9 ps and then to 100 K, and relaxed it. r²SCAN at 500 eV (PAW, Γ point, dipole correction) then relaxed it for up to 12 steps, towards 0.12 eV/Å. Atoms tagged 0 stayed where the potentials put them, and those tagged 2 moved as one body. The undoped stacks' and crystalline oxides' values were calculated beforehand in the DFT code, with the same PAW files. A threshold shift is the vacuum step of a blank, which is the same stack with a layer of HfO₂, less this stack's. The blank's layer has as many cations as this one. What HSE06 adds to the blank is taken from a blank with eight. No cell was tested for whether bonds still join the silica to the hafnia.", "check_against_measurements": "At this dose the method failed its check. With La, Al and Y, mean shifts from the blank were 0.37 V off, where predicting no shift gives 0.29, though the three came out in the measured order. From the stack with no layer, which wasn't the check's zero, they were 0.20 V off. The measured values were interpolated or scaled from other doses, and the other elements and quantities are unchecked at this one. No measured shift was compared for In.", "limits": "There is no silicon channel, gate metal or fixed charge, and the layer was put at the interface by hand. The potentials have no explicit long-range electrostatics. PET-MAD's energies favour large dipoles more than r²SCAN's do, so it probably exaggerates differences between layers. The slab's free faces can set its gap. The melt's height is fixed by an assumed volume for each oxide, which the added thickness mostly repeats.", "note": "This is one small glass. Its step scatters from glass to glass by 0.6 to 1.2 V, depending on the layer, so only the mean of many is a prediction. A state's shares are as the DFT code divides it among the atoms, and another division would give other shares.", "zero_of_the_shifts": "The blank only adds HfO₂ to HfO₂, which should shift nothing, yet its vacuum step lies 0.41 ± 0.05 V from that of the stack with no layer, for an unknown cause. So the zero of these shifts is unsure by about that much, and those from the blank were mostly more negative than the measured ones. This layer's mean shift is negative from the blank and positive from the stack with no layer, so the calculation doesn't show which way it moves a threshold.", "threshold_shift_of_all_cells_V": {"mean": -0.212, "standard_error": 0.07, "cells": 126, "mean_from_the_stack_with_no_layer": 0.197}, "r2SCAN": {"vacuum_step_hafnia_less_silica_eV": -1.897, "slab_gap_eV": 2.41, "highest_filled_state_shares": {"Si": 0.02, "O": 0.96, "Hf": 0.0, "In": 0.02}, "lowest_empty_state_shares": {"Si": 0.01, "O": 0.56, "Hf": 0.04, "In": 0.39}, "threshold_shift_V": -0.685, "largest_force_left_eV_per_angstrom": 0.109, "dopants": {"In": {"effective_coordination_number": 4.74, "oxygen_bond_angstrom": 2.121, "share_of_its_oxygens_on_Si": 0.31, "share_of_its_oxygens_on_Hf": 0.58}}, "Si_O_Si_bridges": 43, "oxygens_on_one_Si": 10, "O_O_bonds": 0}, "structure_from_the_learned_potentials": {"cell_angstrom": [10.5, 10.5, 30.0], "elements": "Si O O O O O Si O O O O O Si Si O Si O O O Si O O O Si O Si Si Si O O Si Si O Si Si Si O O O Si Si O Si O O Si O O O O O Si O Si O O O O Si O Si O Si O O O O O O O O O O O O O O O Hf Hf O O O O O Hf Hf Hf Hf O O O O O O O Hf O Hf Hf O Hf O Hf Hf O O O O O Hf O O O O O O Hf O O O Hf O O Hf Hf O Hf O O Hf O Hf Hf O Hf O O O O O O Hf Hf In O O O In In In O O O In O In O In O In O In O O O O O In In O In O O", "tags": "110111110011111110000100100001110110001000001000001010101010001011100111111222121221212111212211212222212221112112122112121111122212212211122211111111111111111111111111111111", "positions_angstrom": [[0.283, 3.18, 10.846], [9.941, 4.484, 10.46], [5.498, 1.942, 7.629], [7.878, 3.675, 14.801], [10.375, 2.769, 12.354], [3.733, 7.635, 9.794], [2.483, 6.769, 9.333], [1.429, 2.301, 14.295], [8.62, 5.064, 6.53], [3.021, 6.167, 7.836], [4.681, 3.969, 11.12], [7.319, 4.327, 10.924], [4.951, 8.486, 10.448], [6.131, 3.88, 11.925], [3.732, 3.383, 14.916], [0.355, 1.53, 13.302], [5.529, 7.788, 11.799], [2.45, 4.68, 5.627], [6.457, 4.384, 7.858], [3.416, 8.642, 6.091], [3.221, 0.674, 7.269], [8.294, 5.891, 9.026], [1.993, 8.897, 6.886], [6.089, 3.212, 6.807], [9.423, 8.38, 13.377], [8.752, 9.887, 7.152], [2.376, 6.126, 6.321], [6.188, 8.374, 7.642], [5.011, 3.895, 5.804], [3.786, 1.853, 9.783], [1.814, 6.02, 12.324], [3.417, 2.966, 10.924], [9.232, 0.253, 5.852], [8.538, 5.315, 10.499], [9.314, 6.845, 12.954], [0.744, 7.982, 7.413], [3.233, 3.182, 7.622], [9.786, 8.64, 7.324], [1.116, 7.588, 8.946], [7.53, 5.58, 7.646], [8.826, 3.444, 6.431], [0.48, 1.343, 7.47], [0.002, 1.269, 5.91], [3.533, 9.895, 5.06], [2.034, 5.942, 10.683], [3.462, 3.5, 6.023], [7.404, 2.807, 5.959], [4.726, 8.61, 7.024], [8.807, 0.345, 8.471], [3.287, 2.171, 5.116], [1.066, 0.332, 12.513], [3.953, 1.818, 8.171], [1.884, 3.372, 10.584], [2.821, 0.724, 5.663], [2.339, 4.599, 13.003], [9.991, 2.781, 5.503], [3.289, 2.251, 12.433], [9.069, 2.975, 7.973], [7.15, 5.12, 14.444], [6.768, 6.92, 7.223], [9.789, 1.638, 8.53], [0.836, 6.633, 6.483], [2.686, 3.203, 13.754], [7.237, 9.408, 6.978], [4.34, 9.95, 10.756], [10.35, 1.88, 9.99], [8.358, 6.145, 14.111], [3.229, 7.18, 5.41], [1.272, 0.677, 5.149], [8.612, 6.562, 11.518], [6.118, 4.95, 13.191], [6.088, 8.56, 9.258], [9.107, 5.496, 21.317], [3.832, 5.357, 20.864], [1.785, 3.789, 19.473], [10.143, 5.379, 24.891], [2.086, 5.385, 24.93], [7.654, 3.637, 23.122], [2.472, 1.786, 19.479], [0.938, 0.13, 24.511], [7.243, 0.084, 15.229], [10.18, 3.629, 22.933], [2.087, 8.879, 24.93], [8.782, 5.164, 17.549], [4.888, 5.391, 24.872], [10.306, 0.095, 20.858], [3.518, 8.884, 23.395], [0.308, 3.818, 20.974], [2.435, 5.722, 19.107], [3.88, 8.807, 21.32], [4.889, 1.89, 24.873], [1.14, 8.917, 21.231], [10.18, 7.131, 22.934], [4.929, 7.136, 22.913], [1.402, 2.068, 17.607], [9.015, 1.674, 21.295], [8.771, 5.387, 23.418], [1.194, 7.515, 19.02], [8.77, 1.887, 23.418], [0.938, 7.132, 24.512], [7.656, 7.139, 23.122], [6.179, 0.139, 24.505], [4.888, 8.888, 24.869], [2.535, 8.953, 19.789], [0.94, 3.631, 24.512], [2.4, 0.131, 23.112], [4.928, 3.634, 22.917], [9.006, 8.597, 16.943], [8.979, 7.224, 19.32], [5.961, 2.295, 16.522], [6.18, 3.638, 24.505], [3.769, 0.074, 19.44], [1.044, 1.86, 20.943], [7.328, 5.389, 24.935], [3.761, 1.965, 21.261], [2.402, 3.634, 23.115], [10.143, 8.887, 24.889], [7.541, 8.813, 18.842], [1.037, 5.465, 17.46], [2.09, 1.88, 24.93], [6.484, 6.787, 18.945], [6.18, 7.139, 24.502], [4.046, 7.762, 15.568], [3.809, 7.412, 19.145], [5.186, 7.02, 20.694], [7.918, 5.352, 19.652], [6.252, 8.75, 17.279], [3.52, 1.884, 23.398], [7.331, 1.89, 24.94], [7.652, 0.14, 23.123], [5.161, 3.53, 20.629], [7.328, 8.89, 24.936], [3.518, 5.386, 23.398], [5.246, 0.144, 20.782], [2.4, 7.134, 23.11], [8.77, 8.89, 23.416], [9.445, 3.708, 19.568], [4.184, 2.832, 18.919], [6.3, 1.86, 20.902], [4.927, 0.137, 22.916], [10.148, 1.881, 24.886], [10.178, 0.127, 22.931], [10.364, 7.314, 20.87], [5.875, 0.24, 16.811], [7.44, 3.687, 16.905], [6.364, 5.476, 15.841], [6.317, 8.876, 20.504], [1.132, 5.695, 20.861], [3.014, 0.042, 12.1], [9.189, 9.508, 15.009], [4.449, 7.8, 13.506], [2.584, 7.285, 12.898], [3.833, 9.817, 13.803], [9.519, 0.999, 14.092], [7.51, 1.763, 14.045], [6.358, 5.295, 20.999], [7.966, 1.857, 19.48], [8.999, 2.136, 17.402], [10.49, 0.455, 17.497], [3.902, 5.253, 17.665], [2.782, 9.562, 15.543], [0.261, 6.111, 12.815], [10.075, 6.926, 17.466], [9.117, 10.393, 19.109], [6.568, 0.319, 18.746], [6.813, 3.691, 19.016], [9.071, 8.927, 21.328], [3.959, 0.297, 16.658], [0.04, 3.662, 17.704], [5.183, 6.86, 17.097], [6.402, 2.387, 12.481], [4.13, 3.314, 16.883], [0.746, 9.813, 15.913], [1.252, 10.48, 19.192]]}, "structure_after_r2SCAN": {"cell_angstrom": [10.5, 10.5, 30.0], "elements": "Si O O O O O Si O O O O O Si Si O Si O O O Si O O O Si O Si Si Si O O Si Si O Si Si Si O O O Si Si O Si O O Si O O O O O Si O Si O O O O Si O Si O Si O O O O O O O O O O O O O O O Hf Hf O O O O O Hf Hf Hf Hf O O O O O O O Hf O Hf Hf O Hf O Hf Hf O O O O O Hf O O O O O O Hf O O O Hf O O Hf Hf O Hf O O Hf O Hf Hf O Hf O O O O O O Hf Hf In O O O In In In O O O In O In O In O In O In O O O O O In In O In O O", "tags": "110111110011111110000100100001110110001000001000001010101010001011100111111222121221212111212211212222212221112112122112121111122212212211122211111111111111111111111111111111", "positions_angstrom": [[0.439, 3.183, 10.781], [10.118, 4.49, 10.358], [5.498, 1.942, 7.629], [8.397, 3.709, 14.424], [10.603, 2.812, 12.315], [3.743, 7.742, 9.724], [2.525, 6.805, 9.31], [1.664, 2.392, 14.292], [8.62, 5.064, 6.53], [3.021, 6.167, 7.836], [4.861, 3.931, 11.069], [7.526, 4.266, 10.877], [5.044, 8.45, 10.389], [6.321, 3.832, 11.862], [4.113, 3.34, 14.752], [0.599, 1.607, 13.286], [5.653, 7.601, 11.627], [2.45, 4.68, 5.627], [6.457, 4.384, 7.858], [3.416, 8.642, 6.091], [3.221, 0.674, 7.269], [8.35, 5.889, 8.989], [1.993, 8.897, 6.886], [6.089, 3.212, 6.807], [9.768, 8.42, 13.14], [8.752, 9.887, 7.152], [2.376, 6.126, 6.321], [6.188, 8.374, 7.642], [5.011, 3.895, 5.804], [3.864, 1.805, 9.781], [2.018, 6.011, 12.315], [3.566, 2.961, 10.889], [9.232, 0.253, 5.852], [8.702, 5.288, 10.421], [9.562, 6.875, 12.819], [0.744, 7.982, 7.413], [3.233, 3.182, 7.622], [9.786, 8.64, 7.324], [1.13, 7.584, 8.949], [7.53, 5.58, 7.646], [8.826, 3.444, 6.431], [0.48, 1.343, 7.47], [0.002, 1.269, 5.91], [3.533, 9.895, 5.06], [2.188, 5.962, 10.676], [3.462, 3.5, 6.023], [7.404, 2.807, 5.959], [4.726, 8.61, 7.024], [8.807, 0.345, 8.471], [3.287, 2.171, 5.116], [1.29, 0.383, 12.524], [3.953, 1.818, 8.171], [2.041, 3.384, 10.537], [2.821, 0.724, 5.663], [2.594, 4.601, 12.96], [9.991, 2.781, 5.503], [3.454, 2.233, 12.383], [9.069, 2.975, 7.973], [7.517, 5.088, 14.247], [6.768, 6.92, 7.223], [9.789, 1.638, 8.53], [0.836, 6.633, 6.483], [2.958, 3.207, 13.696], [7.237, 9.408, 6.978], [4.574, 9.943, 10.759], [10.425, 1.886, 9.967], [8.547, 6.298, 13.985], [3.229, 7.18, 5.41], [1.272, 0.677, 5.149], [8.838, 6.546, 11.416], [6.36, 4.937, 13.108], [6.18, 8.537, 9.236], [10.018, 5.462, 20.967], [4.754, 5.325, 20.577], [2.746, 3.744, 19.172], [11.112, 5.35, 24.547], [3.055, 5.355, 24.586], [8.623, 3.607, 22.778], [3.399, 1.74, 19.092], [1.907, 0.1, 24.167], [7.608, -0.096, 15.02], [11.149, 3.599, 22.59], [3.056, 8.849, 24.586], [9.612, 5.142, 17.149], [5.856, 5.361, 24.528], [11.246, 0.059, 20.514], [4.487, 8.854, 23.052], [1.222, 3.73, 20.613], [3.273, 5.691, 18.838], [4.812, 8.784, 20.985], [5.858, 1.861, 24.53], [2.068, 8.896, 20.907], [11.149, 7.101, 22.59], [5.898, 7.106, 22.57], [2.195, 2.076, 17.318], [9.996, 1.694, 20.939], [9.74, 5.357, 23.074], [2.073, 7.502, 18.718], [9.739, 1.857, 23.074], [1.907, 7.102, 24.169], [8.625, 7.109, 22.779], [7.148, 0.109, 24.162], [5.856, 8.858, 24.526], [3.449, 8.929, 19.47], [1.908, 3.601, 24.169], [3.369, 0.101, 22.768], [5.896, 3.604, 22.573], [9.57, 8.437, 16.65], [9.873, 7.178, 18.988], [6.724, 2.223, 16.074], [7.149, 3.608, 24.161], [4.727, 0.022, 19.104], [2.004, 1.793, 20.585], [8.296, 5.359, 24.591], [4.702, 1.934, 20.901], [3.371, 3.604, 22.771], [11.112, 8.857, 24.546], [8.388, 8.76, 18.49], [1.871, 5.473, 17.166], [3.058, 1.85, 24.586], [7.378, 6.76, 18.628], [7.149, 7.109, 24.158], [4.573, 7.702, 15.461], [4.698, 7.368, 18.854], [6.11, 6.986, 20.389], [8.824, 5.32, 19.31], [6.87, 8.737, 17.1], [4.488, 1.854, 23.054], [8.299, 1.86, 24.596], [8.621, 0.11, 22.78], [6.066, 3.494, 20.283], [8.296, 8.86, 24.592], [4.487, 5.356, 23.054], [6.191, 0.114, 20.458], [3.368, 7.104, 22.767], [9.739, 8.86, 23.072], [10.37, 3.703, 19.181], [5.139, 2.732, 18.526], [7.237, 1.849, 20.582], [5.896, 0.107, 22.573], [11.116, 1.851, 24.542], [11.147, 0.097, 22.587], [11.276, 7.277, 20.529], [6.433, 0.18, 16.676], [8.263, 3.625, 16.578], [6.834, 5.266, 15.732], [7.245, 8.828, 20.214], [2.027, 5.639, 20.562], [3.195, 0.016, 12.041], [9.598, 9.5, 14.807], [4.724, 7.692, 13.388], [2.785, 7.257, 12.94], [4.168, 9.736, 13.636], [9.801, 1.049, 14.101], [7.714, 1.729, 13.992], [7.283, 5.25, 20.659], [8.873, 1.832, 19.157], [9.796, 2.126, 17.063], [11.304, 0.504, 17.195], [4.696, 5.212, 17.449], [3.326, 9.488, 15.454], [0.465, 6.052, 12.807], [10.905, 6.927, 17.107], [10.007, 10.363, 18.786], [7.454, 0.293, 18.466], [7.7, 3.656, 18.665], [10.014, 8.896, 20.984], [4.515, 0.283, 16.471], [0.861, 3.674, 17.269], [5.888, 6.862, 16.896], [6.564, 2.354, 12.45], [4.986, 3.396, 16.542], [1.279, 9.675, 15.698], [2.177, 10.436, 18.821]]}, "run_times": ["melt and quench of 2 cells with the learned potential PET-MAD, 64 runs (174 atoms): 3,226 to 5,689 s each on 4 vCPUs (AMD EPYC, Intel Xeon).", "r²SCAN relaxation, 127 runs (174 atoms): 132 to 1,174 s each on 16 vCPUs (AMD EPYC, Intel Xeon).", "HSE06 single point, 4 runs (174 atoms): 539 to 1,012 s each on 16 vCPUs (AMD EPYC, Intel Xeon)."]}